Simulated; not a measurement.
{"formula": "LaAu4Ge2", "space_group": "P4_2/mnm", "property": "optical response and colour of a metal", "method": {"name": "r²SCAN", "program": "dft", "known_error": "In our tests on 21 metals, its reflectance near 633 nm missed the measured one by 4 percentage points in the median, but by 19 to 28 in copper, TiN and AuAl₂, and in an earlier test by 38 in VN."}, "notes": ["The spectrum is that of independent particles, without local fields or spin–orbit coupling. The free electrons' damping isn't calculated, but taken as 0.1 eV. The transitions between bands are smeared by 0.1 eV, and their lifetimes, which would smooth peaks and dips, are left out.", "A reflectance is a flat surface's at normal incidence, and the colour is that of its mirror reflection in daylight. They and ε are means over polarisations. The film is free-standing and has that mean ε, and the sunlight is AM1.5G. The sphere is far smaller than the wavelength, and a value for a range is a mean over photon energy.", "r²SCAN puts the filled d bands of Au too high, so any transitions from them begin too low, in a true metal by some tenths of an eV. r²SCAN misplaces the f levels of La, so the transitions from or to them are unreliable.", "The lowest plasmon is taken as the first energy at which ε₁ rises through zero with an ε₂ under 2, or under 5 if that zero is sharp. The strongest peak of energy loss can lie far higher. Over 8 eV ε₁ often grazes zero, so the plasmon can be many eV wide, and another zero could have counted. Its energy hasn't been tested against measurement."], "caution": "The crystal's structure or ground state is in some doubt; see the notes after the results.", "structure": {"cell": {"a": 8.121, "c": 4.245}, "sites": [["La", "2a", 0, 0, 0], ["Au", "8i", 0.1746, 0.5737, 0], ["Ge", "4f", 0.2755, 0.2755, 0]], "relaxed_in": "r²SCAN", "starting_structure": "a calculated one from the Alexandria database"}, "values": {"unscreened_plasma_energy_of_free_electrons_eV": 3.79, "least_unscreened_plasma_energy_over_polarisations_eV": 3.58, "polarisation_of_plasmon_and_onset": "along c", "lowest_plasmon_eV": 12.55, "interband_onset_eV": null, "reflectance_percent": {"450 nm": 54, "550 nm": 60, "633 nm": 60, "650 nm": 60}, "permittivity_at_633_nm": {"ε1": -3.0, "ε2": 25}, "interband_ε2": {"0.5 eV": 63, "0.75 eV": 41, "1 eV": 31, "1.25 eV": 30, "1.5 eV": 27, "2 eV": 24, "3 eV": 12, "5 eV": 6.6}, "plasmonic_quality_−ε1/ε2_at_633_nm": 0.12, "colour_CIELAB": {"L*": 82, "a*": -2, "b*": 5, "C*": 5}, "sunlight_absorbed_by_an_opaque_piece_percent": 40, "daylight_through_a_10_nm_film_percent": 20, "width_of_hyperbolic_range_eV": 0.0, "absorption_of_a_small_sphere_in_water_um2_per_um3": {"400 to 700 nm": 16, "700 to 1350 nm": 4.8}, "mean_interband_ε2_from_800_to_2500_nm": 36}, "ground_state": {"method": "r²SCAN", "program": "dft", "energy_above_hull_meV_per_atom": 61, "magnetic_order": "none"}, "notes_on_the_results": {"notes": ["The free electrons' plasma energy is 3.79 eV (3.6 across c and 4.2 along c). The plasmon is given for light polarised along c, where the crystal conducts best. That polarisation's ε₁ first rises through zero at 3.47 eV, but with an ε₂ of 8.4 that is too damped to count as a plasmon. The lowest zero that is sharp, or has little loss, is the plasmon at 12.55 eV.", "For light polarised along c, the ε₂ of the transitions between bands is already over 1 at 0.3 eV, the lowest energy that is looked at, so no onset is given. A clear window, in which it stays under 1 just above the plasmon, is looked for only where the plasmon lies under 5 eV.", "The absorption of a small sphere of it in water has no strong, clear peak between 0.5 and 5 eV, but rises to 73 μm² per μm³ by 5 eV. The sphere's plasmon needs ε₁ near −3.5 and a small ε₂.", "From 1.07 eV to 1.90 eV, ε₁ is negative for one polarisation and positive for another, and that is the widest of several such stretches. But to count as hyperbolic it has to be larger in size than ε₂ in both, and no such range is 0.05 eV wide. Within that stretch it comes nearest at 1.20 eV, where ε is 3.1 + 30i across c and −5.3 + 34i along c.", "The remaining notes are on the crystal's structure and ground state.", "Another structure of this formula, one from Alexandria in space group Cmmm, lies 47 meV per atom below the crystal."]}, "run_times": {"this_property": ["r²SCAN single point with independent-particle optics (14 atoms, 216 k-points, 221 bands, k·p interpolation between the k-points): 3.4 min on 4 vCPUs (Intel Xeon)."]}}